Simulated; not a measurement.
{"formula": "PdCu2Au", "space_group": "I4/mmm", "property": "relaxed structure and formation energy", "method": {"name": "r²SCAN", "program": "dft", "known_error": "On alloys and other crystals with few anions or none in our tests, it missed measured formation enthalpies by 0.05 eV per atom and volumes by 1.5% on average. Its competing phases and elements may have used any of our builds. Put on one zero, their energies agreed within 0.13 meV per atom in nine of ten, but about one magnetic run in fifty ended in another state."}, "notes": ["A learned potential took the relaxation's first steps, and DFT finished it. No distortion of lower symmetry was looked for, except any that an order of spins or orbitals brings, so the crystal may be unstable against one.", "The values with spin–orbit coupling rest on a further run, with no atom moved. All the others leave it out.", "The hull is built from a list of measured and predicted phases of these elements, in the same method. Most of those were relaxed by a learned potential and then loosely by DFT, which in a few left the potential's cell as it was.", "In our tests the cohesive energies of 22 transition metals missed by 0.4 eV per atom on average, and a compound carries its elements' errors in proportion.", "The states at the Fermi level are averaged over about 0.1 eV.", "The formation energy is relative to fcc Pd (ferromagnetic in r²SCAN, unlike the real metal; the moments lower that metal by about 10 meV per Pd atom), fcc Cu and fcc Au."], "values": {"formation_energy_eV_per_atom": -0.14, "energy_above_hull_meV_per_atom": 0, "cohesive_energy_eV_per_atom": 3.97, "band_gap_eV": 0.0, "states_at_fermi_level_per_eV_per_atom": 0.25, "unenhanced_sommerfeld_coefficient_mJ_per_K2_per_mol_of_atoms": 0.59, "density_g_per_cm3": 12.93, "volume_Å3_per_atom": 13.83, "magnetic_order": "none", "formation_energy_with_spin_orbit_eV_per_atom": -0.149, "band_gap_with_spin_orbit_eV": 0.0, "states_at_fermi_level_with_spin_orbit_per_eV_per_atom": 0.25, "dimensions_of_bonding": 3, "is_polar": false, "nearest_neighbours_Å": {"Cu–Au": 2.64, "Pd–Cu": 2.64}, "neighbours": {"Pd": "8 Cu at 2.64 Å and 4 Au at 2.83 Å [cuboctahedron]", "Cu": "4 Pd at 2.64 Å, 4 Au at 2.64 Å and 4 Cu at 2.83 Å [cuboctahedron]", "Au": "8 Cu at 2.64 Å and 4 Pd at 2.83 Å [cuboctahedron]"}, "lowest_mixture_of_other_formulas": [{"formula": "Pd2Cu3Au", "space_group": "Cmmm", "share_of_atoms": 0.5, "formation_energy_eV_per_atom": -0.133, "structure_is_from": "Alexandria"}, {"formula": "PdCu3Au2", "space_group": "P4/nmm", "share_of_atoms": 0.5, "formation_energy_eV_per_atom": -0.115, "structure_is_from": "our own calculations"}], "energy_above_that_mixture_meV_per_atom": -16}, "structure": {"cell": {"a": 4.001, "c": 6.909}, "sites": [["Pd", "2a", 0, 0, 0], ["Cu", "4d", 0, 0.5, 0.25], ["Au", "2b", 0, 0, 0.5]], "relaxed_in": "r²SCAN", "before_relaxation": {"source": "a calculated one from the Open Quantum Materials Database", "space_group": "I4/mmm", "cell": {"a": 4.05, "c": 6.94}, "sites": [["Pd", "2a", 0, 0, 0], ["Cu", "4d", 0, 0.5, 0.25], ["Au", "2b", 0, 0, 0.5]]}}, "notes_on_the_results": {"notes": ["Another structure of this formula, one from the Materials Project in space group Fm-3m, lies 14 meV per atom above the crystal.", "The relaxed crystal is itself among the listed phases, one from OQMD.", "No lower state came from starting with parallel spins."]}, "run_times": {"relaxation_and_ground_state": ["The learned potential PET-MAD, first guess at the structure, which DFT may not use (4 atoms): 8 s on 4 vCPUs (AMD EPYC).", "r²SCAN single point, 4 runs (4 atoms): from 7 s (144 k-points, spin-polarised) to 7 s (600 k-points, spin-polarised, light settings) on 4 vCPUs (AMD EPYC), summing to 28 s.", "r²SCAN relaxation (4 atoms, 800 k-points, 8 steps): 16 s on 4 vCPUs (AMD EPYC).", "r²SCAN relaxation (4 atoms, 3,888 k-points, 5 steps): 12 s on 16 vCPUs (AMD EPYC).", "r²SCAN single point with band energies (4 atoms, 800 k-points, bands at 336 k-points): 12 s on 4 vCPUs (AMD EPYC).", "r²SCAN single point with density of states (4 atoms, 14×14×14 k-mesh): 21 s on 4 vCPUs (AMD EPYC).", "r²SCAN+SOC single point with density of states (4 atoms, 14×14×14 k-mesh): 20 s on 16 vCPUs (AMD EPYC).", "Together these used 14 vCPU-minutes."]}}